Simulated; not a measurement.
{"step": "Ni(CO)4* → Ni(CO)3* + CO*", "covered_by": "H*, 10 in the cell, or 10.7 a nm²", "face": "NiAl(110)", "about": "Part of a network of reactions for the thermal atomic layer deposition of NiAl on itself. The slab was cut from the crystal at rev-vdW-DF2's lattice (a = 2.881 Å), and is 6.2 Å thick, with its lowest 50% of atoms held and Al and Ni outermost. In rev-vdW-DF2 it had the lowest surface energy of 8 endings of 5 low-index faces that aren't polar, each in its smallest cell, at chemical potentials midway between those of the film's equilibria with its two neighbouring solids. In rev-vdW-DF2's tests of this slab with Cl, CO and an adatom, a finer k-mesh than the energies' moved an energy of adsorption by up to 0.02 eV (1.2%), a wider cell (where the site was the same) by 0.01 eV (1.1%), and more held layers by 0.04 eV (2.9%), where the percentages are of those energies' mean size.", "method": "Plane-wave PAW DFT in our DFT code. rev-vdW-DF2 made the structures and vibrations, from starts that learned potentials proposed, and r²SCAN+rVV10, optB88-vdW and RPBE are single points on those structures. optB88-vdW is close kin to rev-vdW-DF2, so their agreement shows little. RPBE has no dispersion, so it binds large fragments too weakly, to the slab and to each other. A star marks what is adsorbed. Energies are electronic, with no zero-point energy unless they say so. PET-MAD ran with D3 dispersion. The slab is Al32Ni32, with its lowest 32 atoms held, in a cell of 0.94 nm² by 25 Å, with a dipole correction. Its k-mesh is 2×2 shifted for structures and 3×3 for energies, which are extrapolated from a Gaussian smearing of 0.2 eV. Each energy had a search for lower electronic states. rev-vdW-DF2's also tested for a magnet, and the other methods have spin only where it found one. In a bond or a structure the slab's atoms are marked (s) and the layer's (l), and z is from the slab's highest atom under the layer alone. Atoms count as bonded within 1.22 times the sum of their covalent radii plus 0.1 Å, and hollows of different stacking aren't told apart. Wavenumbers are with the slab held still, so by the reduced mass the stretch of a bond to one of its atoms is too low, by up to about half where that atom is much the lighter. The layer is held still too, so the stretch of a heavy atom's bond to one of its light atoms can be several times too low. The layer's copies are spectators, and whatever the equation names is added to them. Every structure has that same count, which stay whole on the slab but are arranged anew, and its energy is taken against the layer alone, as its own search arranged it, which needn't be the lowest way. What is added can squeeze the spectators into the rest of a small cell, which can cost more than on a wide face at this coverage. Only a metal atom that is added, bare or in a complex, may bond to spectators, and not if one of its ligands is their like. Any other bond to one counts as another species, and so as another step. Whether such a layer would form, or last at a process's temperature, isn't tested here. Each reactant and product is at its lowest found, in a cell of its own with the whole layer. But Ni(CO)4* was sought by landing the free molecule, so a lower form may lie behind a barrier. A path may pass through such a form, and the values still count from the given one.", "the_layer_alone_in_rev-vdW-DF2": {"copies_by_their_bonds": {"H to 1 Al and 2 Ni": 6, "H to 1 Al and 1 Ni": 4}}, "search": "The learned potential PET-MAD began 18 scans and 40 guesses with the bonds half made, tried tops in 96 further arrangements of the spectators, and refined the lowest. Another search began from a low pose of Ni(CO)4* that DFT had relaxed. DFT tried only the lowest few paths, and a lower one may exist. Moves between sites, of the spectators too, are taken to be faster than the step.", "known_errors": ["Against 15 barriers of small molecules on Ru, Rh, Ir and NiAl, derived from measurements (three are those of functionals that match molecular beams, one of them RPBE), the mean absolute error was 0.41 eV (46% of the mean size) in rev-vdW-DF2, 0.50 (55%) in r²SCAN+rVV10, 0.35 (39%) in optB88-vdW and 0.16 (18%) in RPBE. On average rev-vdW-DF2 put the 7 from the gas 0.56 eV (77%) too low, the 5 splittings on the surface 0.29 eV (31%) too low and the 3 recombinations 0.28 eV (22%) too high. In rev-vdW-DF2, 29 differences between them of over 0.2 eV (0.87 on average) were 58% off, and 86% had the right sign. So rev-vdW-DF2 missed our pass mark (0.2 eV and 25%, with differences under 50% off and 85% right in sign). RPBE met it. Trends between faces are barely tested. No measured case had a halogen, a precursor or a large ligand, or was on Mo or a silicide.", "In all 26 whole reactions that were checked against tabulated enthalpies (of metal halides, carbonyls and RuO₄), all four methods put the way from the gaseous precursor to the film too far uphill, by a mean 1.6 to 1.9 eV a molecule (47% to 57% of the mean size). Their spread doesn't show this error, and how it's shared among the steps is unknown.", "That check is of clean faces. Among spectators only two values were checked, water's binding among O on Ru and CO's barrier to burning among O on Rh (with 0.44 of a layer, against the measured 0.5), and the mean absolute error was 0.18 eV (20% of the mean size) in rev-vdW-DF2, 0.33 (37%) in r²SCAN+rVV10, 0.18 (21%) in optB88-vdW and 0.27 (30%) in RPBE. These are too few for a pass.", "A lower arrangement may exist. A fragment that is no step's reactant has seldom had such a start.", "Of 161 random states and tops on covered faces, a search twice as long from another seed found one lower by over 0.1 eV for 29 (18%), by 1.12 eV at most, and only a higher one for 25. It found one for 1 of the 2 that had none.", "In 14 random cases with no spin in the narrower cells, VASP's r²SCAN+rVV10 gave the saddles' heights over their two ends within 0.008 eV of this program's on average (1.0% of their mean size), and 0.04 eV at worst."], "outcome": "The top is a saddle that was converged on DFT's forces, with a negative curvature along its mode. DFT relaxations from its two sides gave the structures before and after it. Those could stop at 0.05 eV/Å, so either may be a shelf and no true minimum.", "top_above_the_reactants_eV": {"covered": {"rev-vdW-DF2": 0.55, "r²SCAN+rVV10": 0.63, "optB88-vdW": 0.54, "RPBE": 0.64, "range": "0.10 eV, 17% of their mean size (0.09 eV without RPBE)"}, "clean": {"rev-vdW-DF2": 0.0, "r²SCAN+rVV10": 0.0, "optB88-vdW": 0.0, "RPBE": 0.0}}, "top_above_the_free_molecule_eV": {"covered": {"rev-vdW-DF2": -0.37, "r²SCAN+rVV10": -0.58, "optB88-vdW": -0.4, "RPBE": 1.13, "range": "1.71 eV, 276% of their mean size (0.21 eV without RPBE)", "signs": "differ, but only by RPBE's"}, "clean": {"rev-vdW-DF2": -1.73, "r²SCAN+rVV10": -2.12, "optB88-vdW": -1.66, "RPBE": -0.39}}, "rise_of_the_top_from_the_clean_face_eV": {"rev-vdW-DF2": 1.35, "r²SCAN+rVV10": 1.54, "optB88-vdW": 1.26, "RPBE": 1.52, "range": "0.28 eV, 20% of their mean size (0.28 eV without RPBE)", "signs": "agree"}, "rates": {"about": "By transition-state theory, at kT/h over the highest in free energy of the top and the two sides, with no tunnelling, diffusion or count of equivalent paths. Where two fragments meet, a constant is per site, and is to be multiplied by both coverages. The adsorbate's atoms vibrate harmonically on a rigid slab, with imaginary modes and those under 50 cm⁻¹ raised to that, which understates the entropy of what is loosely bound. They leave out the layer's own vibrations and the entropy of its arrangements. The products apart have no energy here, so no rise to them is counted.", "°C": [200, 300, 400], "forward": {"rev-vdW-DF2_zero_point_change_to_the_top_eV": -0.02, "rev-vdW-DF2_prefactor_over_the_top_at_300_°C_per_s": "1.1e+12", "log10_rate_constant_per_s": {"rev-vdW-DF2": [6.4, 7.4, 8.1], "r²SCAN+rVV10": [5.5, 6.7, 7.5], "optB88-vdW": [6.4, 7.4, 8.1], "RPBE": [5.4, 6.6, 7.4], "range": [1.0, 0.8, 0.7], "range_without_RPBE": [0.9, 0.7, 0.6]}}, "from_the_gas": {"about": "Of an ideal gas that is trapped at every collision, and then either leaves or takes this step, on 15 sites a nm². It assumes a free way to where the path begins, which may be a ready hole in the layer, so the real chance may be orders of magnitude lower.", "collisions_per_site_and_s_at_10_Pa": [6200.0, 5600.0, 5200.0], "log10_chance_per_collision_if_the_way_in_is_free": {"rev-vdW-DF2": [-2.1, -2.7, -3.1], "r²SCAN+rVV10": [-0.3, -0.9, -1.5], "optB88-vdW": [-1.8, -2.4, -2.8], "RPBE": [-18.1, -15.9, -14.3], "range": [17.8, 15.0, 12.8], "range_without_RPBE": [1.8, 1.8, 1.6]}}}, "in_rev-vdW-DF2": {"apart": {"Ni(CO)4*": "Ni to 2 Al and 2 Ni; C to 1 Ni (×2)"}, "along_the_path": {"before": {"eV_against_the_top_on_the_structures_mesh": -0.58, "parting_Ni1–C2_Å": 1.81, "bonded": "Ni to 2 Al and 2 Ni; C to 1 Ni (×2)"}, "top": {"eV_against_the_top_on_the_structures_mesh": 0.0, "parting_Ni1–C2_Å": 3.08, "bonded": "Ni to 2 Al and 2 Ni; C to 1 Al and 1 Ni; C to 1 Ni (×2)"}, "after": {"eV_against_the_top_on_the_structures_mesh": -0.75, "parting_Ni1–C2_Å": 4.38, "bonded": "Ni to 2 Al and 2 Ni; C to 1 Ni (×3)"}}, "at_the_top": {"bonds_to_the_slab_Å": {"Ni1–Ni(s)": [2.42, 2.46], "Ni1–Al(s)": [2.47, 2.75], "C2–Al(s)": [2.06], "C2–Ni(s)": [2.25], "C4–Ni(s)": [1.86], "C6–Ni(s)": [1.86]}, "own_bonds_Å": {"C2–O3": 1.16, "Ni1–C4": 1.93, "C4–O5": 1.18, "Ni1–C6": 1.94, "C6–O7": 1.18, "Ni1–C8": 1.79, "C8–O9": 1.15}, "bader_charge_e": -1.26, "bader_charges_e": {"Ni1": 0.08, "C2": 0.56, "O3": -1.06, "C4": 0.73, "O5": -1.09, "C6": 0.73, "O7": -1.09, "C8": 0.98, "O9": -1.09}, "work_function_eV": {"the_layer_alone": 4.58, "with_it": 5.24}, "wavenumbers_cm-1": "22 39 55 71 79 108 115 125 170 216 222 254 281 333 355 379 387 391 412 418 445 480 488 1814 1824 1881 2048", "to_the_nearest_spectators_Å": ["C2–H(l) 2.26", "C2–H(l) 2.80", "C6–H(l) 2.80"], "structure_Å": "Ni1 0.00 0.00 1.75; C2 -2.90 1.04 1.72; O3 -3.34 1.00 2.80; C4 0.58 1.84 1.88; O5 0.72 2.57 2.79; C6 -1.32 -1.42 1.82; O7 -1.85 -1.93 2.74; C8 0.80 -0.51 3.27; O9 1.38 -0.88 4.19; Al(s) 1.41 -0.89 -0.07; Al(s) -1.78 1.16 0.01; Ni(s) -1.15 -1.25 -0.02; Ni(s) 0.66 1.58 0.04; Ni(s) -4.32 1.22 -0.01; H(l) -3.93 2.82 0.78; H(l) -1.78 3.52 1.05; H(l) -1.62 -4.07 0.98"}}, "notes": ["The clean face's top is no saddle.", "In RPBE the reactant lies above the free molecule at this structure, so barriers and rates from that state mean little there."], "doubts": ["The barrier to getting through the layer from the gas has no estimate here, and may be what limits this step.", "Some of these results are doubtful; see the notes after them."], "notes_on_the_results": {"doubts": ["On a rigid slab the saddle has no imaginary mode, so its lowest one is left out of the rates."]}, "run_times": ["a search for a fragment's layers with the learned potential PET-MAD (86 atoms): 990 s on 16 vCPUs (AMD EPYC).", "anneals by molecular dynamics, and relaxations with a learned potential, and not DFT (74 atoms): 138 s on one shared H100.", "relaxations with a learned potential, and not DFT (74 atoms): 2 s on one shared H100.", "rev-vdW-DF2 relaxation of a slab in our DFT code, 5 runs (74 atoms): 25 to 118 s each on 16 vCPUs (AMD EPYC, Intel Xeon).", "rev-vdW-DF2 single point on a slab in our DFT code, with a search for lower electronic states, 4 runs (74 to 83 atoms): 16 to 254 s each on 16 vCPUs (AMD EPYC, Intel Xeon).", "a search for a fragment's poses with the learned potential PET-MAD (73 atoms): 738 s on 16 vCPUs (AMD EPYC).", "a search for a step's saddles with the learned potential PET-MAD, 4 runs (73 to 83 atoms): 867 to 2,562 s each on 16 vCPUs (AMD EPYC, Intel Xeon).", "a search for a fragment's poses among spectators with the learned potential PET-MAD (83 atoms): 374 s on 16 vCPUs (AMD EPYC).", "rev-vdW-DF2 search for a saddle and its ends in our DFT code, with the learned potential PET-MAD choosing the steps, 3 runs (83 atoms): 1,664 to 3,552 s each on 16 vCPUs (Intel Xeon).", "r²SCAN+rVV10 single point on a slab in our DFT code, with a search for lower electronic states, 2 runs (74 to 83 atoms): 84 to 90 s each on 16 vCPUs (AMD EPYC).", "optB88-vdW single point on a slab in our DFT code, with a search for lower electronic states, 2 runs (74 to 83 atoms): 58 to 90 s each on 16 vCPUs (Intel Xeon).", "RPBE single point on a slab in our DFT code, with a search for lower electronic states, 2 runs (74 to 83 atoms): 28 to 31 s each on 16 vCPUs (AMD EPYC, Intel Xeon).", "rev-vdW-DF2 force constants of an adsorbate by finite differences in our DFT code, 2 runs (83 atoms): 391 to 611 s each on 16 vCPUs (Intel Xeon)."]}